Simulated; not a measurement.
{"formula": "Na2V(SO4)F3", "space_group": "P-1", "property": "Bader charges", "method": {"name": "r²SCAN+U (U = 1 eV on V), with Bader's analysis of the density", "program": "our DFT code", "known_error": "In our tests on over 100 crystals, our DFT code's and VASP's mean charges of an element differed by 0.01 e in the median, and by about 0.3 e at most, in perchlorates, where our DFT code's match a calculation with all the electrons."}, "notes": ["A Bader charge is not an oxidation state: in a salt it's usually smaller, and in an alloy it also counts how the atoms share the space.", "Our own script averages the atoms' charges, and gives any maximum of the density on a bond between two like atoms of a non-metal or metalloid to those atoms.", "The remaining notes are on the crystal's structure and ground state.", "In our tests on oxides, the gap in r²SCAN with a U missed measured ones by 0.5 eV on average, and was about as often too wide as too narrow.", "r²SCAN+U can choose the wrong magnetic order, or give one to a crystal that really has none."], "values": {"mean_charges_e": {"Na": 0.91, "V": 2.11, "S": 4.08, "O": -1.42, "F": -0.77}, "mean_basin_volumes_Å3": {"Na": 8.6, "V": 7.8, "S": 3.5, "O": 15.9, "F": 14.9}}, "structure": {"cell": {"a": 6.336, "b": 6.408, "c": 7.411, "alpha": 66, "beta": 89.4, "gamma": 85.65}, "sites": [["Na", "2i", 0.2945, 0.3191, 0.2004], ["Na", "2i", 0.4647, 0.2244, 0.7139], ["V", "1a", 0, 0, 0], ["V", "1g", 0, 0.5, 0.5], ["S", "2i", 0.228, 0.7084, 0.7735], ["O", "2i", 0.0472, 0.7068, 0.6466], ["O", "2i", 0.1276, 0.7335, 0.9508], ["O", "2i", 0.3593, 0.8965, 0.6683], ["O", "2i", 0.355, 0.4885, 0.8491], ["F", "2i", 0.0781, 0.2263, 0.7333], ["F", "2i", 0.2651, 0.0218, 0.1066], ["F", "2i", 0.2871, 0.4956, 0.4231]], "relaxed_in": "r²SCAN+U (U = 1 eV on V)", "starting_structure": "a calculated one from the Materials Cloud three-dimensional crystals database, as copied in the data set Massive Atomic Diversity"}, "ground_state": {"method": "r²SCAN+U", "program": "our DFT code", "energy_above_hull_meV_per_atom": 0, "magnetic_order": "ferrimagnetic"}, "notes_on_the_results": {"notes": ["The remaining notes are on the crystal's structure and ground state.", "Its opposed V moments are equal, as in an antiferromagnet, and it counts as ferrimagnetic only because no symmetry relates their sites."]}, "run_times": {"this_property": ["Our DFT code, r²SCAN+U single point with Bader charges (22 atoms, 160 k-points, spin-polarised): 67 s on 16 vCPUs (AMD EPYC)."]}}